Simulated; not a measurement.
{"formula": "K2CuF4", "space_group": "Cmce", "property": "dielectric response", "method": {"name": "r²SCAN finite displacements for the vibrations and the Born charges, by forces and Berry phases, and HSE06 perturbation theory for the electronic permittivity, at 0 K, in its magnetic order", "program": "dft", "known_error": "In our tests of this method on magnetic insulators in which HSE06 gave a value, most of them with a U, the electronic permittivity was typically 5% from the measured one (12 crystals, whose mean errors reached 10%), and the static one typically 7% (15, many measured at room temperature, whose mean errors reached 21%)."}, "notes": ["Perturbation theory here doesn't take r²SCAN with spin, so the electronic permittivity is HSE06's, on the same structure.", "The indices and the reflectance, at normal incidence, hold well below the gap and above the vibrations, and the polarisability is by Clausius and Mossotti's relation. A single permittivity is a mean over directions, and the single index and the reflectance follow from the mean electronic permittivity. The principal indices are listed lowest first, and the birefringence is their spread.", "Tensors have x along a and y in the plane of a and b, and a Born tensor is that of the atom at its site's listed position, with a row for each direction of the field. An element's sites are numbered in the structure's order.", "The listed frequencies are harmonic, at Γ and transverse, with each degenerate set given once. Stability away from Γ wasn't calculated.", "The remaining notes are on the crystal's structure and ground state.", "r²SCAN can choose the wrong magnetic order, or give one to a crystal that really has none."], "caution": "Some of these results are doubtful; see the notes after them.", "values": {"static_permittivity": 6.62, "electronic_permittivity": 2.09, "ionic_permittivity": 4.52, "refractive_index": 1.45, "principal_refractive_indices": [1.442, 1.449, 1.449], "birefringence": 0.006, "reflectance_below_the_gap": 0.033, "electronic_polarisability_Å3_per_formula_unit": 6.89, "static_permittivity_tensor": [[4.5, 0, 0], [0, 7.67, 0], [0, 0, 7.68]], "electronic_permittivity_tensor": [[2.08, 0, 0], [0, 2.1, 0], [0, 0, 2.1]], "born_charges_e": [{"site": "K", "mean": 1.18, "tensor": [[1.22, 0, 0], [0, 1.16, -0.04], [0, 0.04, 1.16]]}, {"site": "Cu", "mean": 1.94, "tensor": [[1.89, 0, 0], [0, 1.96, 0.41], [0, 0.41, 1.97]]}, {"site": "F1", "mean": -1.06, "tensor": [[-1.46, 0, 0], [0, -0.85, 0.07], [0, 0.07, -0.85]]}, {"site": "F2", "mean": -1.09, "tensor": [[-0.7, 0, 0], [0, -1.29, -0.4], [0, -0.4, -1.29]]}], "infrared_active_frequencies_cm-1": [102, 107, 110, 121, 139, 151, 170, 175, 175, 225, 226, 250, 255, 278, 416, 482, 482], "permittivity_that_each_adds": [0.44, 1.26, 0.89, 0.07, 0.02, 0.02, 0.49, 0.0, 0.0, 0.4, 0.4, 0.01, 0.0, 0.07, 0.25, 0.1, 0.1], "other_optical_frequencies_cm-1": [54, 64, 104, 104, 117, 119, 122, 138, 138, 149, 156, 160, 187, 233, 243, 247, 251, 302, 330, 401, 420, 466], "highest_polar_longitudinal_frequency_cm-1": 526}, "structure": {"cell": {"a": 12.695, "b": 5.835, "c": 5.835}, "sites": [["K", "8d", 0.3584, 0, 0], ["Cu", "4a", 0, 0, 0], ["F", "8d", 0.1531, 0, 0], ["F", "8f", 0, 0.2304, 0.2304]], "relaxed_in": "r²SCAN", "starting_structure": "a measured one from the Crystallography Open Database"}, "ground_state": {"method": "r²SCAN", "program": "dft", "energy_above_hull_meV_per_atom": 0, "magnetic_order": "ferromagnetic", "kind_of_order_is_decided_in_this_method": false}, "notes_on_the_results": {"notes": ["Of the 4.52 that the ions add to the mean permittivity, 1.26 comes from the vibration at 107 cm⁻¹ (kinetic energy 56% K and 34% F), 0.89 from that at 110 cm⁻¹ (63% K, 23% F and 13% Cu) and 0.49 from that at 170 cm⁻¹ (64% K, 20% Cu and 16% F). The lowest vibration that adds 0.1 or more is at 102 cm⁻¹ (79% K and 12% F), and adds 0.44. The polar vibrations' mean frequency, weighted by what each adds and taken over inverse squares, is 130 cm⁻¹.", "The lowest optical vibration's kinetic energy is 77% F and 23% K, and the highest one's 71% F and 29% Cu.", "Where the gap without exact exchange is narrow or closed, as it is here, HSE06's electronic permittivity can be far off.", "The structure's symmetry forbids piezoelectricity.", "For comparison, the crystal was relaxed again and calculated wholly in PBEsol, with a U of 7 eV on Cu. Its volume there is 0.5% larger. Its gap on the k-mesh is then 3.10 eV. That gives a mean electronic permittivity of 2.28 and a static one of 8.35, with the lowest vibration at 15 cm⁻¹. That relaxation, and any run in PBEsol with phonons or Berry phases, count in this record's times, but not in its values.", "The remaining notes are on the crystal's structure and ground state.", "The magnetic order is undecided, since the lowest states are too close to rank with confidence.", "Without a U, the gap in r²SCAN of a compound with moments on an open d shell can be several times too narrow."]}, "run_times": {"this_property": ["r²SCAN finite-difference Γ-point phonons with their ground state (14 atoms, 120 k-points, spin-polarised): 2.0 min on 16 vCPUs (AMD EPYC).", "r²SCAN single point with Berry-phase polarisation, 13 runs (14 atoms, 7×7×7 k-mesh, spin-polarised): 10 to 58 s each on 16 vCPUs, summing to 6.7 min.", "HSE06 single point (14 atoms, 36 k-points, spin-polarised): 24 s on 16 vCPUs (AMD EPYC).", "HSE06 DFPT permittivity and Born charges with their ground state (14 atoms, 36 k-points, further k-points of its own for the field's response, spin-polarised): 6.0 min on 32 vCPUs (Intel Xeon).", "PBEsol+U single point, 5 runs (14 atoms, spin-polarised): from 9 s (36 k-points, light settings) to 27 s (200 k-points) on 4 vCPUs (AMD EPYC), summing to 71 s.", "PBEsol+U search for the lowest filling of the orbitals, 2 runs (14 atoms, 3×3×3 k-mesh, spin-polarised, light settings): 7 to 53 s each on 4 vCPUs (AMD EPYC).", "PBEsol+U relaxation (14 atoms, 48 k-points, spin-polarised, 5 steps): 21 s on 4 vCPUs (AMD EPYC).", "PBEsol+U single point with band energies, 2 runs (14 atoms, 200 k-points, spin-polarised): 15 s (bands at 77 k-points) and 16 s (bands at 42 k-points) on 16 vCPUs (AMD EPYC).", "PBEsol+U DFPT Γ-point phonons, permittivity and Born charges with their ground state (14 atoms, 48 k-points, further k-points of its own for the field's response, spin-polarised): 73 s on 16 vCPUs (Intel Xeon).", "Together these used 6.2 vCPU-hours."]}}